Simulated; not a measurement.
{"formula": "Mn2NiCuSb2", "space_group": "R3m", "property": "optical response and colour of a metal", "method": {"name": "r²SCAN", "program": "dft", "known_error": "In our tests on 21 metals, its reflectance near 633 nm missed the measured one by 4 percentage points in the median, but by 19 to 28 in copper, TiN and AuAl₂, and in an earlier test by 38 in VN."}, "notes": ["The spectrum is that of independent particles, without local fields or spin–orbit coupling. The free electrons' damping isn't calculated, but taken as 0.1 eV. The transitions between bands are smeared by 0.1 eV, and their lifetimes, which would smooth peaks and dips, are left out.", "A reflectance is a flat surface's at normal incidence, and the colour is that of its mirror reflection in daylight. They and ε are means over polarisations. The film is free-standing and has that mean ε, and the sunlight is AM1.5G. The sphere is far smaller than the wavelength, and a value for a range is a mean over photon energy.", "These are the figures of the magnetic order that is given, and can change much with that order. The plasma energy and colour can be far off if the moments are false.", "The lowest plasmon is taken as the first energy at which ε₁ rises through zero with an ε₂ under 2, or under 5 if that zero is sharp. The strongest peak of energy loss can lie far higher. Over 8 eV ε₁ often grazes zero, so the plasmon can be many eV wide, and another zero could have counted. Its energy hasn't been tested against measurement.", "The remaining notes are on the crystal's structure and ground state.", "r²SCAN can give a metal moments that are too large, or that the real one lacks, and can choose the wrong order.", "r²SCAN's large moments on Mn made several metals' volumes over 5% too large in our tests."], "structure": {"cell": {"a": 4.235, "c": 20.768}, "sites": [["Mn", "3a", 0, 0, 0], ["Mn", "3a", 0, 0, 0.4942], ["Ni", "3a", 0, 0, 0.1215], ["Cu", "3a", 0, 0, 0.6224], ["Sb", "3a", 0, 0, 0.2446], ["Sb", "3a", 0, 0, 0.7493]], "relaxed_in": "r²SCAN", "starting_structure": "a calculated one from the Materials Project"}, "values": {"unscreened_plasma_energy_of_free_electrons_eV": 4.7, "polarisation_of_plasmon_and_onset": "none, as they are those of the mean ε", "lowest_plasmon_eV": 15.2, "interband_onset_eV": null, "reflectance_percent": {"450 nm": 51, "550 nm": 42, "633 nm": 37, "650 nm": 37}, "permittivity_at_633_nm": {"ε1": 10, "ε2": 10}, "interband_ε2": {"0.5 eV": 24, "0.75 eV": 11, "1 eV": 5.0, "1.25 eV": 7.7, "1.5 eV": 8.5, "2 eV": 10, "3 eV": 18, "5 eV": 9.8}, "colour_CIELAB": {"L*": 71, "a*": -1, "b*": -9, "C*": 10}, "sunlight_absorbed_by_an_opaque_piece_percent": 52, "daylight_through_a_10_nm_film_percent": 30, "width_of_hyperbolic_range_eV": 0.0, "absorption_of_a_small_sphere_in_water_um2_per_um3": {"400 to 700 nm": 10, "700 to 1350 nm": 10}, "mean_interband_ε2_from_800_to_2500_nm": 9.8}, "ground_state": {"method": "r²SCAN", "program": "dft", "energy_above_hull_meV_per_atom": 2, "magnetic_order": "ferromagnetic"}, "notes_on_the_results": {"notes": ["The mean ε₁ first rises through zero at 1.21 eV, but with an ε₂ of 8.5 that is too damped to count as a plasmon. The lowest zero that is sharp, or has little loss, is the plasmon at 15.20 eV.", "Up to 8 eV, the mean ε₂ of the transitions between bands has a local peak of 21 at 2.7 eV. It is already over 1 at 0.3 eV, the lowest energy that is looked at, so no onset is given. A clear window, in which it stays under 1 just above the plasmon, is looked for only where the plasmon lies under 5 eV.", "Between 0.5 and 5 eV, a small sphere of it in water absorbs with its most prominent peak at 1.10 eV, where its cross-section for each volume is 17 μm² per μm³ and ε is −4.0 + 6.7i for the polarisation that absorbs most. By 5 eV that cross-section has risen further, to 53. The sphere's plasmon needs ε₁ near −3.5 and a small ε₂.", "From 3.31 eV to 3.36 eV, ε₁ is negative for one polarisation and positive for another. But to count as hyperbolic it has to be larger in size than ε₂ in both, and no such range is 0.05 eV wide. Within that stretch it comes nearest at 3.33 eV, where ε is −0.19 + 13i across c and 0.15 + 13i along c."]}, "run_times": {"this_property": ["r²SCAN single point with independent-particle optics (6 atoms, 864 k-points, 102 bands, k·p interpolation between the k-points, spin-polarised): 3.5 min on 4 vCPUs (Intel Xeon)."]}}